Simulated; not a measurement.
{"formula": "TiNb4Zn", "space_group": "P4/mmm", "property": "Bader charges", "method": {"name": "r²SCAN, with Bader's analysis of the density", "program": "our DFT code", "known_error": "In our tests on over 100 crystals, our DFT code's and VASP's mean charges of an element differed by 0.01 e in the median, and by about 0.3 e at most, in perchlorates, where our DFT code's match a calculation with all the electrons."}, "notes": ["Sites are numbered by element in the order of the structure's list, and are given only where an element's atoms differ by 0.05 e or more.", "A Bader charge is not an oxidation state: in a salt it's usually smaller, and in an alloy it also counts how the atoms share the space.", "Our own script averages the atoms' charges, and gives any maximum of the density on a bond between two like atoms of a non-metal or metalloid to those atoms.", "Electrons between the atoms, as in an electride, count as an atom's unless the density has a maximum there."], "structure": {"cell": {"a": 3.383, "c": 9.024}, "sites": [["Ti", "1a", 0, 0, 0], ["Nb", "2g", 0, 0, 0.339], ["Nb", "2h", 0.5, 0.5, 0.1757], ["Zn", "1d", 0.5, 0.5, 0.5]], "relaxed_in": "r²SCAN", "starting_structure": "a calculated one from the Alexandria database"}, "values": {"mean_charges_e": {"Ti": 0.85, "Nb": -0.05, "Zn": -0.65}, "charges_of_unlike_sites_e": {"Nb1": 0.18, "Nb2": -0.28}, "mean_basin_volumes_Å3": {"Ti": 12.4, "Nb": 18.7, "Zn": 15.9}}, "ground_state": {"method": "r²SCAN", "program": "our DFT code", "energy_above_hull_meV_per_atom": 100, "magnetic_order": "none"}, "run_times": {"this_property": ["Our DFT code, r²SCAN single point with Bader charges (6 atoms, 864 k-points): 31 s on 4 vCPUs (Intel Xeon)."]}}